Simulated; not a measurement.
{"formula": "Er3Ni7B2", "space_group": "P6_3/mmc", "property": "orbital make-up of the electronic states", "method": {"name": "r²SCAN, with Löwdin's projections of the states", "program": "our DFT code", "known_error": "In our tests on 61 crystals, our DFT code and VASP agreed within 0.05 eV on a centre and 1 point on a share nine times in ten, but another choice of orbitals often changes a share by 10 to 60% of itself, and typically moves a centre by 0.1 eV, or by 0.3 for an early metal's d and 0.7 for a metal's p."}, "notes": ["Our DFT code projects the states on free atoms' orbitals, made orthogonal by Löwdin's method, and our own script averages over energy, so counts and shares are approximate.", "A shell's centre is the mean energy of the middle 80% of its filled states, over all its element's atoms, and its marks are the means around their 10% and 90% points. Its count includes its share of the bonds, so a formally empty shell has one too.", "Energies are from the Fermi level, and states are counted down to −12 eV, or −17 for Er 5d and B 2p. A shell may have gaps between its marks, so its centre is a mean and needn't be a level. Weight in a distant band can pull a mark far out, and the centre too.", "Densities of states are of both spins, and are converged to about 5%, except beside narrow peaks and in dips. Those at the Fermi level are averaged over about 0.1 eV, so beside a steep edge they take in its tail.", "The rest of the states lies in shells that aren't named, such as most elements' outer s, or in no orbital, as between the atoms. Most metals' empty p shells aren't projected on, so their neighbours' counts and shares take in part of that weight.", "The d shell of Er is wide enough to take in part of the neighbours' states, so its weight in the filled states and at the Fermi level can be too high.", "The remaining notes are on the crystal's structure and ground state.", "Er is calculated as trivalent, with its 4f electrons held in the core, so their moment and levels are left out. Its PAW file is pslibrary's, regenerated with an added f projector that was set by agreement with VASP."], "structure": {"cell": {"a": 5.006, "c": 14.109}, "sites": [["Er", "2c", "1/3", "2/3", 0.25], ["Er", "4f", "1/3", "2/3", 0.0322], ["Ni", "2a", 0, 0, 0], ["Ni", "12k", 0.1655, 0.331, 0.6485], ["B", "2b", 0, 0, 0.25], ["B", "2d", "1/3", "2/3", 0.75]], "relaxed_in": "r²SCAN", "starting_structure": "a calculated one from the Materials Project"}, "values": {"filled_shells": {"Er 5d": {"electrons_per_atom": 2.3, "centre_eV": -2.85, "lower_mark_eV": -5.8, "upper_mark_eV": -0.7}, "Ni 3d": {"electrons_per_atom": 8.8, "centre_eV": -2.45, "lower_mark_eV": -4.1, "upper_mark_eV": -1.2}, "B 2p": {"electrons_per_atom": 2.7, "centre_eV": -4.51, "lower_mark_eV": -6.7, "upper_mark_eV": -1.3}}, "states_at_the_fermi_level_per_eV_per_atom": 0.46, "mean_states_per_eV_per_atom_in_ranges_from_the_fermi_level": {"−1.5 to 0 eV": 0.72, "−0.3 to 0 eV": 0.34, "0 to 0.3 eV": 0.52, "0 to 1.5 eV": 0.62}, "shares_at_the_fermi_level_percent": {"Ni 3d": 51, "Er 5d": 22, "B 2p": 10, "the rest": 16}, "states_at_the_fermi_level_per_eV_per_atom_of_its_element": {"Er 5d": 0.42, "Ni 3d": 0.41, "B 2p": 0.29}}, "ground_state": {"method": "r²SCAN", "program": "our DFT code", "energy_above_hull_meV_per_atom": 0, "magnetic_order_without_4f_moments": "none"}, "notes_on_the_results": {"notes": ["Within 1.5 eV of the Fermi level the density of states, per eV and atom and averaged over about 0.1 eV, is highest (1.94) at the lower end of that range. Within 1.5 eV of the Fermi level it is lowest (0.29) at −0.30 eV."]}, "run_times": {"this_property": ["Our DFT code, r²SCAN single point with density of states (24 atoms, 192 k-points, 1,125-point k-mesh for the density of states): 32 s on 16 vCPUs (AMD EPYC)."]}}